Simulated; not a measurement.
{"formula": "NbS4", "space_group": "C2/c", "property": "Seebeck coefficient against doping and temperature", "of": {"carriers": "holes"}, "method": {"name": "Boltzmann equation at a constant relaxation time, on HSE06's bands with spin–orbit coupling, as our own script fitted them to its levels and r²SCAN's", "program": "The DFT code and BoltzTraP2 26.3.1"}, "notes": ["BoltzTraP2 interpolated the bands from 629 k-points that symmetry leaves distinct, and misses further points near the edges by about 7 meV.", "Each mass is that of one parabolic band with as many holes and the same conductivity or Seebeck coefficient.", "While one sign of carrier conducts, the coefficient depends on how the relaxation time changes with energy, and not on its length. The second set of values has scattering in proportion to the density of states, which in doped crystals missed measurements by more, nearly always falling short, and sometimes had the wrong sign.", "The highest power factor is sought among the dopings of 10¹⁷ to 10²¹ per cm³ that give the coefficient the carriers' own sign, and leave the Fermi level within 0.5 eV of the gap.", "Doping only moves the Fermi level in the static crystal's bands, which is crude at 10²¹ per cm³. Phonon drag and polarons are left out, and whether the crystal can be so doped or so heated isn't calculated."], "caution": "Some of these results are doubtful; see the notes after them.", "structure": {"cell": {"a": 13.261, "b": 10.491, "c": 7.012, "beta": 112.78}, "sites": [["Nb", "8f", 0.133, 0.2516, 0.3828], ["S", "8f", 0.0114, 0.1539, 0.019], ["S", "8f", 0.03, 0.3488, 0.0361], ["S", "8f", 0.2265, 0.3099, 0.7564], ["S", "8f", 0.2474, 0.4407, 0.5558]], "relaxed_in": "r²SCAN+rVV10", "starting_structure": "a guess, made by putting other elements into another crystal's structure, and relaxing or resizing it with learned potentials"}, "values": {"seebeck_coefficient_microvolt_per_K": null}, "ground_state": {"method": "r²SCAN+rVV10", "program": "dft", "energy_above_hull_meV_per_atom": 16, "magnetic_order": "none"}, "notes_on_the_results": {"notes": ["The fit to HSE06's levels misses by more than our check allows. So the figures are only a guide, and aren't counted as this crystal's values.", "The bands are r²SCAN's, corrected by a fit to HSE06's own levels at 60 k-points. Near the edges the fit misses a point that is left out of it by about 54 meV, on average.", "The bands have a gap of 1.61 eV, against a gap of 1.11 eV in r²SCAN with spin–orbit coupling.", "Within 0.3 eV of their top, the valence bands have maxima at the zone-boundary point k = (0.5, 0.5, −0.5) (one valley). Here k is in the reciprocal axes of the conventional cell. Near the conduction band's bottom the fit misses one of HSE06's own levels by 129 meV. Valleys with a barrier of under 15 meV between them count as one.", "The undoped values hang on the gap, and the coefficient above all on the assumption that electrons and holes have the same relaxation time. At 900 K they hold only for a perfect crystal, since a real one's defects can outnumber so few carriers. At 900 K the coefficient can be tens of μV/K off, since the sums count no state over 18 kT from the Fermi level. At 300 and 600 K the gap is too wide for the sums to give them.", "The values without an axis are for grains of all orientations side by side. In so low a symmetry the axes are the conductivity's principal ones, which are found anew at each doping and temperature. It can conduct under 5% as well along the second and along the third as it does at best, so the coefficient there is of little use.", "The remaining notes are on the crystal's structure and ground state.", "Learned potentials relaxed some other structures of this formula and put them higher, and DFT didn't calculate them, so one may still be lower.", "At its size, the gap in r²SCAN+rVV10 is typically 20 to 40% too narrow, by our tests, and can be under half the real one."], "on_the_method": {"known_error": "In our only tests with gaps over 1 eV in r²SCAN, on three oxides and TiCoSb, whose gaps reach 2.2 eV, it fell short of all 14 measured coefficients, typically by a third."}}, "run_times": {"this_property": ["r²SCAN single point (20 atoms, 24 k-points): 9 s on 4 vCPUs (AMD EPYC).", "r²SCAN single point (20 atoms, 96 k-points): 10 s on 16 vCPUs (AMD EPYC).", "r²SCAN single point with band energies, 2 runs (20 atoms, 24 k-points): 12 s (bands at 68 k-points) and 13 s (bands at 54 k-points) on 16 vCPUs (AMD EPYC).", "r²SCAN single point with band energies (20 atoms, 24 k-points, bands at 15 k-points): 16 s on 4 vCPUs (AMD EPYC).", "r²SCAN+SOC single point with band energies, 13 runs (20 atoms, 24 k-points): from 16 s (bands at 6 k-points) to 93 s (bands at 88 k-points) on 16 vCPUs (AMD EPYC), summing to 11 min.", "Gaussian-process model of a hybrid's correction to the bands, 5 runs: 4 to 5 s each on 4 vCPUs (AMD EPYC), summing to 23 s.", "HSE06+SOC single point with band energies, 5 runs (20 atoms, 12 k-points, light settings): from 84 s (bands at 9 k-points) to 3.4 min (bands at 12 k-points) on 32 vCPUs (AMD EPYC), summing to 13 min.", "BoltzTraP2, band interpolation and Boltzmann transport (20 atoms, 10 bands, 629 irreducible k-points): 20 s on 4 vCPUs (AMD EPYC).", "BoltzTraP2, band interpolation and search for valleys (20 atoms, 10 bands, 629 irreducible k-points): 17 s on 4 vCPUs (AMD EPYC).", "Together these used 10 vCPU-hours."]}}